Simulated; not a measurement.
{"formula": "Cs2La2PaS6", "space_group": "C2/m", "property": "magnetic ordering temperature, exchange couplings and magnons", "method": {"name": "r²SCAN+rVV10 fit to collinear orders' energies, with a classical Monte Carlo", "program": "The DFT code and UppASD 6.0.2", "known_error": "Our tests had too few crystals with such spins to give its error."}, "notes": ["These values belong to the calculated collinear order, which may well not be the real one, and another order would have others.", "The couplings are from the energies of collinear orders, with the relaxed crystal held. 10 runs were made, in cells of up to 22 atoms. The k-meshes have 24 to 32 points.", "The Curie–Weiss temperature is much rougher than an ordering temperature, and can have the wrong sign where couplings compete.", "With the same couplings, quantum spins S would have mean-field and Curie–Weiss temperatures (S + 1)/S times as large as these classical ones.", "The remaining notes are on the crystal's structure and ground state.", "Few compounds of Pa have been made, so a missing competing phase is likelier than usual.", "A partly filled 5f shell has several states in r²SCAN, and a calculation can end in one that is up to 0.1 eV per atom above the lowest, with another gap and another ranking of the magnetic orders.", "r²SCAN puts the filled 5f levels of protactinium too high and the empty ones too low, so the real gap may be much wider than r²SCAN's.", "With spin–orbit coupling a gap in r²SCAN+rVV10 is usually too narrow, so it needn't be nearer the real one than the gap without.", "r²SCAN+rVV10 can choose the wrong magnetic order, or give one to a crystal that really has none."], "caution": "Some of these results are doubtful; see the notes after them.", "structure": {"cell": {"a": 7.332, "b": 12.612, "c": 8.496, "beta": 106.94}, "sites": [["Cs", "4g", 0, 0.1702, 0], ["La", "4h", 0, 0.3343, 0.5], ["Pa", "2c", 0, 0, 0.5], ["S", "4i", 0.2532, 0, 0.3178], ["S", "8j", 0.2196, 0.16, 0.6816]], "relaxed_in": "r²SCAN+rVV10", "starting_structure": "a calculated one from the Alexandria database"}, "values": {"curie_temperature_K": null}, "ground_state": {"method": "r²SCAN+rVV10", "program": "dft", "energy_above_hull_meV_per_atom": 32, "magnetic_order": "ferromagnetic", "kind_of_order_is_decided_in_this_method": false}, "notes_on_the_results": {"notes": ["Because of the f moments of Pa, none of the figures below is given as a value.", "They are fitted to E = −Σ J e·e over pairs of unit vectors, so a positive J favours parallel spins. There are 3 couplings, out to 8.5 Å, which take in those of longer bonds. The fit misses the energies by 0.00 meV per spin, where those energies span 2.3 meV per spin. The spins are Pa 1.0 μB, by the orders' net moments. Spin–orbit coupling is left out, and the functional describes the f moments of Pa badly, so what follows may be far from the truth.", "The chief couplings in meV, each with the first atom's number of such neighbours: Pa–Pa +0.56 (4 at 7.29 Å), +0.41 (2 at 7.33 Å), +0.02 (2 at 8.50 Å).", "All of one atom's couplings add up to: Pa +3.09 meV.", "In the model this order is stable against every small turn, so no spiral, canting or other order lies lower.", "In a classical Monte Carlo (UppASD) it orders at 6.9 K, against 12 K in mean field. The Curie–Weiss temperature is +12 K for these classical spins.", "Magnons, by UppASD's linear spin-wave theory without anisotropy: their band is 9.3 meV wide, and the stiffness D of ħω = Dq² is 26 meV Å², the geometric mean of three principal values that run from 2.5 to 89. That is an exchange stiffness A of 0.03 pJ/m.", "The remaining notes are on the crystal's structure and ground state.", "The ground state's moments on protactinium are the spins alone, without the orbital moments that spin–orbit coupling brings. The real moments on protactinium, and their order, may be quite different, or they may vanish.", "The magnetic order is undecided, since the lowest states are too close to rank with confidence."]}, "run_times": {"this_property": ["r²SCAN+rVV10 single point, 10 runs (22 atoms, spin-polarised): from 13 s (24 k-points) to 46 s (32 k-points) on 16 vCPUs, summing to 4.5 min.", "UppASD, classical Heisenberg Monte Carlo temperature scan with the model's ground state and spin waves (1 spin and 4 couplings per cell, supercells of some thousands of spins): 20 s on 16 vCPUs (AMD EPYC).", "Together these used 78 vCPU-minutes."]}}